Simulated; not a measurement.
{"formula": "Fr2AuCl5", "space_group": "I4mm", "property": "refractive index and optical absorption", "method": {"name": "r²SCAN+rVV10 by independent particles, moved to HSE06's gap, without excitons, local fields, phonons or spin–orbit coupling", "program": "dft", "known_error": "In our tests on 54 crystals with direct gaps over 1.2 eV, it missed the refractive index measured below the gap by 3% on average, while Abbe numbers were about a quarter too high, and absorption near the edge was often only half the measured."}, "notes": ["If p, d or f levels of Au form a band edge, spin–orbit coupling mixes them, which can brighten a weak or forbidden transition, though not one that parity forbids.", "The onsets share the error of HSE06's gap. In our one test on a compound with trivalent Cu, Ag or Au, the mixed-valent AgO, HSE06's gap was a few tenths of an eV narrower than the measured one, though it often overstates other metals' gaps between d levels.", "Coordinates of k are in the reciprocal axes of the conventional cell.", "The remaining notes are on the crystal's structure and ground state.", "Nearly all the compounds of Fr from which the hull is built are copies of like elements' compounds, so a missing competing phase is likelier than usual."], "caution": "The crystal's structure or ground state is in some doubt; see the notes after the results.", "structure": {"cell": {"a": 7.148, "c": 10.593}, "sites": [["Fr", "4b", 0, 0.5, 0], ["Au", "2a", 0, 0, 0.2412], ["Cl", "2a", 0, 0, 0.9621], ["Cl", "8c", 0.2292, 0.2292, 0.2537]], "relaxed_in": "r²SCAN+rVV10", "starting_structure": "a guess, made by putting other elements into another crystal's structure, with its cell estimated from like compounds, by learned potentials and a fit to DFT's volumes"}, "values": {"refractive_index_at_long_wavelengths": 1.98, "electronic_permittivity": 3.91, "refractive_index_at_589_nm": 3.53, "refractive_index_at_589_nm_by_polarisation": {"across c": 3.86, "along c": 2.76}, "birefringence_at_long_wavelengths": 0.296, "birefringence_at_589_nm": 1.096, "abbe_number": null, "onset_of_direct_absorption_at_1_per_μm_eV": 2.07, "onset_above_band_gap_eV": 0.34, "onset_of_direct_absorption_at_10_per_μm_eV": 2.08, "direct_absorption_at_589_nm_per_μm": 27, "efficiency_of_an_ideal_solar_cell_0.5_μm_thick_by_direct_absorption_percent": 14.4}, "ground_state": {"method": "r²SCAN+rVV10", "program": "dft", "energy_above_hull_meV_per_atom": 23, "magnetic_order": "none"}, "notes_on_the_results": {"notes": ["Every transition is moved up by 0.77 eV, which makes the least direct gap 2.07 eV, as in HSE06. The band gap in HSE06 is 1.74 eV, and without phonons nothing is absorbed between the two.", "The transition across r²SCAN+rVV10's least direct gap, at a point near k = (0.26, 0.26, 0), is weak: its Kane energy 2|p|²/m is 0.18 eV, as a mean over polarisations (0.22 across c and 0.11 along c). No transition at that point up to 3.0 eV higher has a mean Kane energy of 1 eV. But absorption is strong just above that gap, so the transition across the least direct gap doesn't describe the edge.", "Up to 9 eV, the mean ε₂, smoothed by 0.1 eV, has 5 peaks, of which the lowest in energy and the most prominent are 4.9 at 2.2 eV, 1.4 at 3.9 eV, 5.0 at 5.2 eV and 1.0 at 6.7 eV.", "Light of 589 nm lies above the direct gap, so the index there is the real part of a complex one, which we haven't tested and which can change fast with the wavelength. The mean index doesn't rise from 656 nm to 486, where it is 2.41 and 1.09, so it has no Abbe number.", "Sunlight (AM1.5G) offers 21.5 mA/cm² above the band gap of 1.74 eV, of which a film 500 nm thick on a mirror, with no reflection at its front, absorbs 11.0 by direct transitions. With only the radiative loss of a perfect absorber with that gap, a film's efficiency would be 14.4%. With so indirect a gap a real film also absorbs with a phonon's help, as silicon does, and could be far more efficient.", "In hindsight, the test on AgO probably shows no error of HSE06's.", "The remaining notes are on the crystal's structure and ground state.", "In our tests on compounds of Rh, Ir, Pd, Pt or Au with oxygen or a halogen, so narrow a gap in r²SCAN+rVV10 was typically 45 to 65% narrower than HSE06's, which may itself be too wide."]}, "run_times": {"this_property": ["HSE06 single point with band energies (8 atoms, 75 k-points, bands at 5 k-points): 38 s on 16 vCPUs (Intel Xeon).", "r²SCAN+rVV10 single point with independent-particle optics, 2 runs (8 atoms, 75 k-points): 71 s (1 k-point for the optics, 14 empty bands) and 3.0 min (47 empty bands, k·p interpolation between the k-points) on 4 vCPUs (Intel Xeon).", "Together these used 27 vCPU-minutes."]}}